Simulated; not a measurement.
{"formula": "YScSe3", "space_group": "C2/m", "property": "point defect", "of": {"defect": "Zr on Y's site"}, "method": {"name": "r²SCAN+rVV10 supercell at one k-point, searched from several starting structures in PBEsol, corrected for its size, and set against HSE06's band edges", "program": "VASP 6.6.1, with our DFT code for the band edges and the permittivity, and pydefect 0.10.1 for the correction"}, "notes": ["Charges from +1 to −1 were calculated, in a supercell of 50 atoms whose images lie 11.0 Å apart. There, at one mean-value k-point, away from Γ, VASP relaxed eleven defect structures with PBEsol, and then, with r²SCAN+rVV10, the best at each charge that the defect held. A relaxation stops, often at its first step in the second functional, once it is predicted to gain under 4 meV more in the first or 8 meV in the second, and that gain is counted. One that runs out of steps may have up to 50 meV left. The size correction (after Kumagai and Oba) uses a static permittivity of 18 to 26 by axis."], "caution": "Some of these results are doubtful; see the notes after them.", "values": {"host_band_gap_eV": 1.44, "stable_charges": [1, 0], "transition_levels": [{"charges": "+1/0", "above_valence_band_eV": 1.29, "below_conduction_band_eV": 0.15}], "formation_energy_with_fermi_level_at_valence_band_top_eV": {"+1": -1.08, "0": 0.21, "-1": 1.9}, "formation_energy_with_fermi_level_in_mid_gap_eV": -0.36, "growth_for_these_energies": {"favours_the_defect": "most", "chemical_potentials_from_elements_at_0_K_eV": {"Zr": -1.54, "Y": -3.02}, "in_equilibrium_with": ["the phases into which the crystal would decompose, in its place", "solid Y₂Se₃ from the Materials Project", "solid Zr₂Se₃ (structure by analogy)"]}, "unpaired_electrons": {"+1": 0, "0": 1}}, "structure": {"cell": {"a": 6.822, "b": 12.063, "c": 6.68, "beta": 109.79}, "sites": [["Y", "4g", 0, 0.3318, 0], ["Sc", "2a", 0, 0, 0], ["Sc", "2d", 0, 0.5, 0.5], ["Se", "4i", 0.25, 0, 0.743], ["Se", "8j", 0.244, 0.156, 0.2535]], "relaxed_in": "r²SCAN+rVV10", "starting_structure": "a calculated one from the Alexandria database"}, "ground_state": {"method": "r²SCAN+rVV10", "program": "our DFT code", "energy_above_hull_meV_per_atom": 25, "magnetic_order": "none"}, "notes_on_the_results": {"notes": ["Aligned by the mean electrostatic potential, HSE06's valence-band top lies 0.22 eV below r²SCAN+rVV10's, and its conduction-band bottom 0.23 eV above r²SCAN+rVV10's, whose gap is 0.99 eV with the supercell's settings. Unless it is said below, a deep level stays put while those edges move, so its depth changes by that edge's shift.", "No negative state was found to be stable in the gap (though the crossing (0/−1) lies only 0.25 eV inside the conduction band).", "At a charge of +1, it has 6 Se at 2.69 to 2.77 Å, where Y had 6 Se at 2.82 to 2.87 Å. At a charge of 0, with one unpaired electron and 35% of the atoms' spin on one Zr, it has 6 Se at 2.70 to 2.81 Å, where Y had 6 Se at 2.82 to 2.87 Å.", "These energies put the crystal 25 meV per atom above its competing phases of other formulas, which is within the functional's error, so it is taken as level with them, which narrows the chemical potentials' range or fixes them.", "Where Zr has a partly filled d or f shell, its levels are less sure, since r²SCAN misplaces such a shell. At a charge of −1 the extra electrons spread widely from each of the search's usual starting structures that settled in PBEsol, whose conduction band lies too low. So four distorted starting structures were relaxed again at a k-point where that band lies 0.38 eV higher. None gave a settled structure with those electrons localised in the gap. A DX centre isn't ruled out.", "With the Fermi level less than 1.08 eV above the valence-band top its energy is below zero, so it would form until it had pushed the Fermi level back.", "At a charge of −1, where it isn't stable, the last carriers may be the band's own, which only so small a cell holds near the defect. Only the nearest neighbours are listed, so longer bonds may be left out.", "The remaining notes are on the crystal's structure and ground state.", "At its size, the gap in r²SCAN+rVV10 is typically 20 to 40% too narrow, by our tests, and can be under half the real one."], "on_the_method": {"known_error": "Twenty donors' levels were 0.15 eV from measured ones on average, but the seven deeper than 0.1 eV were 0.4 off and the worst 1.4; formation energies were 0.5 eV off for Schottky and Frenkel pairs, nearly all in halides, and a like calculation of neutral oxygen vacancies was 0.8 eV off."}}, "run_times": {"this_property": ["Our DFT code, r²SCAN single point, 2 runs (10 atoms): 8 s (36 k-points) and 21 s (180 k-points) on 4 vCPUs (AMD EPYC).", "Our DFT code, r²SCAN single point with band energies, 3 runs (10 atoms): from 12 s (80 k-points, bands at 4 k-points) to 25 s (36 k-points, bands at 68 k-points) on 4 vCPUs (AMD EPYC), summing to 50 s.", "Our DFT code, HSE06 single point (10 atoms, 4×4×4 k-mesh): 78 s on 16 vCPUs (AMD EPYC).", "Our DFT code, r²SCAN DFPT Γ-point phonons, permittivity and Born charges with their ground state (10 atoms, 4×4×4 k-mesh, further k-points of its own for the field's response): 65 s on 16 vCPUs (AMD EPYC).", "pydefect, finite-size charge corrections, 11 runs: 2 to 3 s each on 4 vCPUs, summing to 25 s.", "Its runs, timed or not, include those on the perfect crystal, and any on an element, but not those behind its hull of competing phases."]}}